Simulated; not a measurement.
{"formula": "UO3", "space_group": "Pm-3m", "property": "point defect", "of": {"defect": "interstitial Cu"}, "method": {"name": "HSE06 supercell at one k-point, with the atoms held where r²SCAN left them after a search in PBEsol, and corrected for its size", "program": "VASP 6.6.1, with our DFT code for the band gap and the permittivities, and pydefect 0.10.1 for the correction", "known_error": "Twelve levels of V to Ni in five semiconductors, none an oxide or halide, lay 0.2 eV too near the valence band on average and up to 0.75."}, "notes": ["Charges from +3 to −1 were calculated, in a supercell of 48 atoms whose images lie 10.1 Å apart. There, at one mean-value k-point, away from Γ, VASP relaxed nine defect structures with PBEsol, and then, with r²SCAN, the best at each charge that the defect held. A relaxation stops, often at its first step in the second functional, once it is predicted to gain under 4 meV more in the first or 8 meV in the second, and that gain is counted. One that runs out of steps may have up to 50 meV left. The size correction (after Kumagai and Oba) uses a static permittivity of 23.", "Where Cu has a partly filled d or f shell, its levels are less sure, since its structures and spins come from semilocal functionals, and a hybrid too can misplace such a shell. Much of the conduction-band bottom lies on U, whose 5f levels r²SCAN misplaces, so the defect's levels are less sure than usual.", "No charge more positive than +3 was calculated, though it may reach one, so a level may be missing. Each charge's spin was chosen at a k-point that splits degenerate levels, and in PBEsol unless another came close there, so a higher one may be the true one. Only its likeliest places were calculated, so a lower one may have been missed. Only the nearest neighbours are listed, so longer bonds may be left out.", "The remaining notes are on the crystal's structure and ground state.", "A real form can lie above another if it is made at high pressure or temperature. DFT can also misrank two forms, as r²SCAN puts rutile above anatase, and hcp Co above bcc.", "Where empty 5f levels set the gap, that in r²SCAN can be far narrower than a hybrid functional's, and we haven't tested it against measurement.", "With spin–orbit coupling a gap in r²SCAN is usually too narrow, so it needn't be nearer the real one than the gap without."], "caution": "Some of these results are doubtful; see the notes after them.", "values": {"host_band_gap_eV": 3.24, "stable_charges": null, "transition_levels": [{"charges": "+3/+2", "above_valence_band_eV": 0.94, "below_conduction_band_eV": 2.3}, {"charges": "+2/0", "above_valence_band_eV": null, "below_conduction_band_eV": null}]}, "structure": {"cell": {"a": 4.14}, "sites": [["U", "1a", 0, 0, 0], ["O", "3d", 0.5, 0, 0]], "relaxed_in": "r²SCAN", "starting_structure": "a measured one from the Crystallography Open Database"}, "ground_state": {"method": "r²SCAN", "program": "our DFT code", "energy_above_hull_meV_per_atom": 19, "magnetic_order": "none"}, "notes_on_the_results": {"notes": ["The perfect crystal gains by a distortion that a defect or a carrier set off in another calculation, so it is probably unstable at 0 K, and these numbers are for the undistorted form.", "VASP then ran HSE06 on four of the defect's structures and on the perfect cell, with the atoms held. Those are the states that were stable in r²SCAN or might become so, with any other spin that lay lowest in PBEsol but that neither of the two could hold, and the hybrid hasn't tested any other charge. The valence-band top is the perfect cell's highest level, moved by r²SCAN's step from its k-point to the true top, and the gap of 3.2 eV is HSE06's by our DFT code. These values leave out spin–orbit coupling, which narrows the ground state's gap by 0.84 eV.", "At a charge of +1 it was run only without spin, between two states that have spin. So a lower state there may have been missed, and the level that skips it isn't settled.", "As the Fermi level rises through the gap, the defect's charge seems to go from +3 to +2, then 0. (+3/+2) lies 0.94 eV above the valence-band top and 2.30 eV below the conduction-band bottom. (+2/0) isn't settled, and came out 2.19 eV above the valence-band top and 1.05 eV below the conduction-band bottom. It takes more than one electron at once, but there the charge +1 lies 0.05 eV higher, so near that a negative U isn't shown. No negative state was found to be stable in the gap.", "Counting from the valence-band top, the study from r²SCAN's energies, in the same gap, has (+3/+2) at 1.03 eV; (+2/+1) at 2.02 eV; (+1/0) at 2.31 eV.", "At a charge of 0, with one unpaired electron and 89% of the atoms' spin on one U, it has 4 O at 2.00 to 2.03 Å. At a charge of +2, with one unpaired electron and 61% of the atoms' spin on one Cu, it has 4 O at 1.92 Å. At a charge of +3, it has 4 O at 1.83 Å.", "At a charge of +3, HSE06 leaves a force of 1.1 eV/Å, net of any in the perfect cell, on an atom, so that state might gain up to some tenths of an eV by relaxing.", "HSE06 often makes so wide a gap too narrow, by a few tenths of an eV or, in the widest, by over 2 eV, so levels may lie further from one edge or both than is given, and one just inside the true gap may be missed.", "The remaining notes are on the crystal's structure and ground state.", "The crystal lies 19 meV per atom above another structure of this formula, one from our own calculations in space group I4/mmm."]}, "run_times": {"this_property": ["Our DFT code, r²SCAN single point (4 atoms, 128 k-points): 2 s on 4 vCPUs (AMD EPYC).", "Our DFT code, HSE06 single point (4 atoms, 128 k-points): 5 s on 16 vCPUs (Intel Xeon).", "Our DFT code, r²SCAN single point with band energies (4 atoms, 256 k-points, bands at 4 k-points): 6 s on 4 vCPUs (Intel Xeon).", "Our DFT code, r²SCAN DFPT Γ-point phonons, permittivity and Born charges with their ground state (4 atoms, 256 k-points, 256-point k-mesh for the field's response in a reduced basis, 800-point k-mesh for the sum of the electric susceptibility): 91 s on 4 vCPUs (Intel Xeon).", "pydefect, finite-size charge corrections, 14 runs: 2 to 3 s each on 4 vCPUs, summing to 29 s.", "Its runs, timed or not, include those on the perfect crystal, and the semilocal search for the defect's structures."]}}